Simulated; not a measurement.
{"formula": "Cs3Ta2S11", "space_group": "P2_1/c", "property": "refractive index and optical absorption", "method": {"name": "r²SCAN+rVV10 by independent particles, moved to HSE06's gap, without excitons, local fields, phonons or spin–orbit coupling", "program": "dft", "known_error": "In our tests on 54 crystals with direct gaps over 1.2 eV, it missed the refractive index measured below the gap by 3% on average, while Abbe numbers were about a quarter too high, and absorption near the edge was often only half the measured."}, "notes": ["The onsets share the error of HSE06's gap. In our tests on 150 semiconductors to which it gave 1 to 4 eV, HSE06 missed the measured gap by 0.3 eV on average, and was up to about 1 eV too narrow in ionic ones.", "Coordinates of k are in the reciprocal axes of the conventional cell.", "The remaining notes are on the crystal's structure and ground state.", "The gap in r²SCAN+rVV10 is typically 20 to 30% too narrow, by our tests."], "structure": {"cell": {"a": 12.031, "b": 8.124, "c": 19.533, "beta": 103.65}, "sites": [["Cs", "4e", 0.0075, 0.1788, 0.3374], ["Cs", "4e", 0.229, 0.1846, 0.1212], ["Cs", "4e", 0.4598, 0.1505, 0.3562], ["Ta", "4e", 0.1952, 0.7264, 0.9953], ["Ta", "4e", 0.2892, 0.6369, 0.3437], ["S", "4e", 0.0019, 0.124, 0.5138], ["S", "4e", 0.0816, 0.5203, 0.4566], ["S", "4e", 0.1077, 0.7279, 0.8446], ["S", "4e", 0.2069, 0.613, 0.784], ["S", "4e", 0.2288, 0.0734, 0.7714], ["S", "4e", 0.2532, 0.0518, 0.4712], ["S", "4e", 0.2532, 0.7452, 0.6114], ["S", "4e", 0.2537, 0.5023, 0.4543], ["S", "4e", 0.3686, 0.6351, 0.9619], ["S", "4e", 0.4734, 0.7077, 0.3191], ["S", "4e", 0.4834, 0.5658, 0.4094]], "relaxed_in": "r²SCAN+rVV10", "starting_structure": "a measured one from the Crystallography Open Database"}, "values": {"refractive_index_at_long_wavelengths": 2.23, "electronic_permittivity": 4.97, "refractive_index_at_589_nm": 2.37, "refractive_index_at_589_nm_by_polarisation": {"at 42° from c": 2.29, "along b": 2.37, "at 29° from a": 2.45}, "birefringence_at_long_wavelengths": 0.134, "birefringence_at_589_nm": 0.163, "abbe_number": null, "onset_of_direct_absorption_at_1_per_μm_eV": 2.69, "onset_above_band_gap_eV": 0.03, "onset_of_direct_absorption_at_10_per_μm_eV": 3.36, "direct_absorption_at_589_nm_per_μm": 0, "efficiency_of_an_ideal_solar_cell_0.5_μm_thick_by_direct_absorption_percent": 8.7}, "ground_state": {"method": "r²SCAN+rVV10", "program": "dft", "energy_above_hull_meV_per_atom": 0, "magnetic_order": "none"}, "notes_on_the_results": {"notes": ["Every transition is moved up by 0.75 eV, which makes the least direct gap 2.68 eV, as in HSE06. The band gap in HSE06 is 2.66 eV, and without phonons nothing is absorbed between the two.", "The transition across r²SCAN+rVV10's least direct gap, at the zone-boundary point k = (0.5, 0, 0), is weak: its Kane energy 2|p|²/m is 0.09 eV, as a mean over polarisations. The first transition at that point whose mean Kane energy is 1 eV or more lies 1.17 eV higher.", "The polarisations' onsets lie close together: their spread, from where one reaches 1 per μm to where all do, is 0.05 eV.", "Up to 10 eV, the mean ε₂, smoothed by 0.1 eV, has peaks of 5.3 at 5.0 eV and 6.1 at 7.0 eV.", "The mean index rises by 0.1571 from 656 to 486 nm, for an Abbe number of 8.7, which doesn't count, since the crystal absorbs at or near those wavelengths.", "Sunlight (AM1.5G) offers 4.4 mA/cm² above the band gap of 2.66 eV, of which a film 500 nm thick on a mirror, with no reflection at its front, absorbs 4.0. With only the radiative loss of a perfect absorber with that gap, a film's efficiency would be 8.7%."]}, "run_times": {"this_property": ["HSE06 single point with band energies (64 atoms, 4 k-points, bands at 6 k-points): 2.5 min on 32 vCPUs (Intel Xeon).", "r²SCAN+rVV10 single point with independent-particle optics (64 atoms, 12 k-points, 603 bands, k·p interpolation between the k-points): 3.1 min on 16 vCPUs (Intel Xeon).", "r²SCAN+rVV10 single point with independent-particle optics (64 atoms, 12 k-points, 1 k-point for the optics, 157 empty bands): 1.9 min on 16 vCPUs (Intel Xeon).", "Together these used 2.6 vCPU-hours."]}}